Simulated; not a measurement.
{"formula": "Sr4Ti4O11", "space_group": "Amm2", "property": "magnetic ground state among collinear orders", "method": {"name": "r²SCAN+U (U = 1.4 eV on Ti)", "program": "dft", "known_error": "On oxides and halides with a U in our tests, it told rightly whether a magnet has a net moment or is an antiferromagnet in 158 of 184, missed measured ordered moments by 0.3 μB on average, and gave an order to 10 of 11 that really have none. Its competing phases and elements may have used any of our builds. Put on one zero, their energies agreed within 0.13 meV per atom in nine of ten, but about one magnetic run in fifty ended in another state."}, "notes": ["The moments are spins alone, and a site's is that within a sphere whose radius is about 0.4 of its atom's shortest bond.", "A label such as Ti1 counts that element's sites, in the structure's order.", "The polarisation is averaged over about 0.1 eV."], "caution": "Some of these results are doubtful; see the notes after them.", "values": {"magnetic_order": "ferromagnetic", "kind_of_order_is_decided_in_this_method": false, "net_moment_μB_per_formula_unit": 2.0, "magnetisation_T": 0.096, "site_moments_μB": {"Ti1": 0.22, "Ti2": 0.3}, "spin_polarisation_at_fermi_level_percent": 97, "whole_band_gap_of_the_insulating_spin_eV": 3.05, "list_of_orders": [{"order": "parallel spins", "energy_meV_per_magnetic_atom": 0}, {"order": "spins opposed in none of the Ti1–Ti1 pairs at 3.88 Å, none at 3.93 Å, none of the Ti2–Ti2 pairs at 3.93 Å and half of the Ti1–Ti2 pairs at 3.93 Å", "energy_meV_per_magnetic_atom": 9.8}, {"order": "spins opposed in none of the Ti1–Ti1 pairs at 3.88 Å, all at 3.93 Å, all of the Ti2–Ti2 pairs at 3.93 Å and none of the Ti1–Ti2 pairs at 3.93 Å", "energy_meV_per_magnetic_atom": 10.3}]}, "structure": {"cell": {"a": 7.867, "b": 7.846, "c": 7.842}, "sites": [["Sr", "4c", 0.2363, 0, 0], ["Sr", "4c", 0.2406, 0, 0.4989], ["Ti", "4d", 0, 0.2475, 0.7485], ["Ti", "4e", 0.5, 0.2365, 0.2488], ["O", "2a", 0, 0, 0.2543], ["O", "2a", 0, 0, 0.7388], ["O", "2b", 0.5, 0, 0.2048], ["O", "4d", 0, 0.2417, 0.9973], ["O", "4e", 0.5, 0.2209, 0.4926], ["O", "8f", 0.2543, 0.2398, 0.7468]], "relaxed_in": "r²SCAN+U (U = 1.4 eV on Ti)", "starting_structure": "a calculated one from the Open Quantum Materials Database"}, "ground_state": {"method": "r²SCAN+U", "program": "dft", "energy_above_hull_meV_per_atom": 44}, "notes_on_the_results": {"notes": ["By their coarse meshes of k-points, the list's energies can be several meV off.", "The crystal's relaxation began in space group P1 with 19 atoms in the primitive cell, and ended within 0.03 Å of the higher symmetry of space group Amm2.", "The lowest calculated mixture of competing phases rests on the fitted energy of Ti, with which that metal's compounds are usually off by 0.1 eV for each of its atoms, and seldom by over 0.3. Alloys and other metal-rich compounds of Ti are left out in r²SCAN+U, and one of them might lower the mixture.", "The magnetic order is undecided, since the lowest states are too close to rank with confidence. One of them has opposed spins and no net moment, and the values are for another. The pairs that O bridges at over 140° are Ti–O–Ti at 3.71 to 3.96 Å (159 to 177°).", "This is the lowest state found from 18 collinear starts. The list's distances and energies, per Ti, are from rougher runs with fewer k-points, on the structure relaxed from parallel spins. With the two compared states relaxed and with the full k-points, the best other state lies 0.8 meV per Ti higher. The list leaves out further states, from +13.3 up.", "The best other state has relaxed into a structure that differs from the ground state's by a strain of up to 0.5% and shifts of up to 0.15 Å. A start with parallel spins that is relaxed from there reaches no clearly lower form.", "The electrons with a U may settle in several states, and this is the lowest that a search found in this cell.", "It is a half-metal, with its gap in the minority spin.", "The crystal comes out as a metal with its U, which suits insulators: a U favours moments, and an order of charges or orbitals that would open a gap can be missed."]}}